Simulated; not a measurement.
{"formula": "Hf5Ge3", "space_group": "P6_3/mcm", "property": "shifts of the vibrations at Γ with pressure", "method": {"name": "harmonic modes at Γ, from force constants by perturbation theory in r²SCAN, in cells with 2% less and more volume, with the shape and atoms relaxed", "program": "The DFT code, with our own scripts for the modes and their slopes", "known_error": "In our only test on a metal, Sb, the slope was nearly twice the measured one, while in 14 insulators without moments, half of 62 measured slopes, all under 10 cm⁻¹ per GPa, were met within 0.4."}, "notes": ["A Grüneisen parameter is −d ln ν/d ln V, and a slope is that times the frequency over the bulk modulus, both at zero pressure and 0 K.", "In our tests, two codes' Grüneisen parameters differed by up to 0.15 for lines above 170 cm⁻¹, and mostly by up to 0.4 for those from 90 to 150, and none under 90 was compared. For a line near 90 cm⁻¹ that pressure softens fast, they were −5.9 and −4.4.", "In our tests on 20 non-magnetic metals in r²SCAN, 1.5 times the k-points along each axis changed the highest line's Grüneisen parameter by 3% or less in 18, and by 10 and 14% in the other two.", "The k-points can move a metal's low modes far: in our tests a denser mesh raised one by half in one metal, and made a large imaginary one real in another.", "The values leave out spin–orbit coupling."], "caution": "Some of these results are doubtful; see the notes after them.", "values": {"highest_mode_slope_cm-1_per_GPa": 3.0, "highest_mode_gruneisen_parameter": 1.64, "least_gruneisen_parameter_of_modes_from_50_cm-1": 0.6, "modes": [{"frequency_cm-1": 76, "symmetry": "E1g", "allowed_in": "Raman", "gruneisen_parameter": 0.6, "slope_cm-1_per_GPa": 0.3, "kinetic_energy_and_motion": "Hf 79%, Ge 21%"}, {"frequency_cm-1": 85, "symmetry": "E2u", "allowed_in": "neither Raman nor infrared", "gruneisen_parameter": 2.2, "slope_cm-1_per_GPa": 1.3, "kinetic_energy_and_motion": "Hf 87%"}, {"frequency_cm-1": 92, "symmetry": "E2g", "allowed_in": "Raman", "gruneisen_parameter": 1.1, "slope_cm-1_per_GPa": 0.7, "kinetic_energy_and_motion": "Hf 98%"}, {"frequency_cm-1": 96, "symmetry": "B1u", "allowed_in": "neither Raman nor infrared", "gruneisen_parameter": 2.0, "slope_cm-1_per_GPa": 1.3, "kinetic_energy_and_motion": "Hf 90%"}, {"frequency_cm-1": 98, "symmetry": "B2g", "allowed_in": "neither Raman nor infrared", "gruneisen_parameter": 2.4, "slope_cm-1_per_GPa": 1.7, "kinetic_energy_and_motion": "Hf 93%"}, {"frequency_cm-1": 106, "symmetry": "E2g", "allowed_in": "Raman", "gruneisen_parameter": 1.3, "slope_cm-1_per_GPa": 1.0, "kinetic_energy_and_motion": "Hf 78%, Ge 22%"}, {"frequency_cm-1": 109, "symmetry": "A1g", "allowed_in": "Raman", "gruneisen_parameter": 1.8, "slope_cm-1_per_GPa": 1.4, "kinetic_energy_and_motion": "Hf 90%"}, {"frequency_cm-1": 111, "symmetry": "B1g", "allowed_in": "neither Raman nor infrared", "gruneisen_parameter": 1.5, "slope_cm-1_per_GPa": 1.1, "kinetic_energy_and_motion": "Hf 100%"}, {"frequency_cm-1": 111, "symmetry": "A2u", "allowed_in": "infrared", "gruneisen_parameter": 1.4, "slope_cm-1_per_GPa": 1.1, "kinetic_energy_and_motion": "Hf 98%"}, {"frequency_cm-1": 114, "symmetry": "E1u", "allowed_in": "infrared", "gruneisen_parameter": 1.5, "slope_cm-1_per_GPa": 1.2, "kinetic_energy_and_motion": "Hf 96%"}, {"frequency_cm-1": 115, "symmetry": "E1g", "allowed_in": "Raman", "gruneisen_parameter": 1.2, "slope_cm-1_per_GPa": 1.0, "kinetic_energy_and_motion": "Hf 89%"}, {"frequency_cm-1": 125, "symmetry": "A2g", "allowed_in": "neither Raman nor infrared", "gruneisen_parameter": 1.5, "slope_cm-1_per_GPa": 1.4, "kinetic_energy_and_motion": "Hf 81%, Ge 19%"}, {"frequency_cm-1": 129, "symmetry": "B2u", "allowed_in": "neither Raman nor infrared", "gruneisen_parameter": 1.7, "slope_cm-1_per_GPa": 1.6, "kinetic_energy_and_motion": "Hf 86%"}, {"frequency_cm-1": 131, "symmetry": "E1u", "allowed_in": "infrared", "gruneisen_parameter": 1.6, "slope_cm-1_per_GPa": 1.5, "kinetic_energy_and_motion": "Hf 87%"}, {"frequency_cm-1": 136, "symmetry": "E2u", "allowed_in": "neither Raman nor infrared", "gruneisen_parameter": 1.5, "slope_cm-1_per_GPa": 1.4, "kinetic_energy_and_motion": "Hf 94%"}, {"frequency_cm-1": 138, "symmetry": "E2g", "allowed_in": "Raman", "gruneisen_parameter": 1.8, "slope_cm-1_per_GPa": 1.7, "kinetic_energy_and_motion": "Hf 92%"}, {"frequency_cm-1": 161, "symmetry": "A2u", "allowed_in": "infrared", "gruneisen_parameter": 2.0, "slope_cm-1_per_GPa": 2.2, "kinetic_energy_and_motion": "Ge 79%, Hf 21%; stretches Hf–Ge"}, {"frequency_cm-1": 167, "symmetry": "E2u", "allowed_in": "neither Raman nor infrared", "gruneisen_parameter": 1.8, "slope_cm-1_per_GPa": 2.1, "kinetic_energy_and_motion": "Ge 81%, Hf 19%; stretches Hf–Ge"}, {"frequency_cm-1": 183, "symmetry": "B2g", "allowed_in": "neither Raman nor infrared", "gruneisen_parameter": 1.48, "slope_cm-1_per_GPa": 1.9, "kinetic_energy_and_motion": "Ge 93%; stretches Hf–Ge"}, {"frequency_cm-1": 193, "symmetry": "E1g", "allowed_in": "Raman", "gruneisen_parameter": 1.7, "slope_cm-1_per_GPa": 2.3, "kinetic_energy_and_motion": "Ge 68%, Hf 32%; stretches Hf–Ge"}, {"frequency_cm-1": 204, "symmetry": "A2g", "allowed_in": "neither Raman nor infrared", "gruneisen_parameter": 1.17, "slope_cm-1_per_GPa": 1.7, "kinetic_energy_and_motion": "Hf 69%, Ge 31%"}, {"frequency_cm-1": 205, "symmetry": "B1u", "allowed_in": "neither Raman nor infrared", "gruneisen_parameter": 1.35, "slope_cm-1_per_GPa": 2.0, "kinetic_energy_and_motion": "Ge 74%, Hf 26%; stretches Hf–Ge"}, {"frequency_cm-1": 210, "symmetry": "A1g", "allowed_in": "Raman", "gruneisen_parameter": 1.42, "slope_cm-1_per_GPa": 2.1, "kinetic_energy_and_motion": "Ge 90%; stretches Hf–Ge"}, {"frequency_cm-1": 217, "symmetry": "E1u", "allowed_in": "infrared", "gruneisen_parameter": 1.51, "slope_cm-1_per_GPa": 2.3, "kinetic_energy_and_motion": "Ge 79%, Hf 21%; stretches Hf–Ge"}, {"frequency_cm-1": 222, "symmetry": "E2g", "allowed_in": "Raman", "gruneisen_parameter": 1.48, "slope_cm-1_per_GPa": 2.4, "kinetic_energy_and_motion": "Ge 82%, Hf 18%; stretches Hf–Ge"}, {"frequency_cm-1": 232, "symmetry": "B1u", "allowed_in": "neither Raman nor infrared", "gruneisen_parameter": 1.45, "slope_cm-1_per_GPa": 2.4, "kinetic_energy_and_motion": "Hf 84%, Ge 16%"}, {"frequency_cm-1": 236, "symmetry": "E2g", "allowed_in": "Raman", "gruneisen_parameter": 1.53, "slope_cm-1_per_GPa": 2.6, "kinetic_energy_and_motion": "Ge 87%; stretches Hf–Ge"}, {"frequency_cm-1": 236, "symmetry": "E1u", "allowed_in": "infrared", "gruneisen_parameter": 1.66, "slope_cm-1_per_GPa": 2.8, "kinetic_energy_and_motion": "Ge 84%, Hf 16%; stretches Hf–Ge"}, {"frequency_cm-1": 238, "symmetry": "B2u", "allowed_in": "neither Raman nor infrared", "gruneisen_parameter": 1.57, "slope_cm-1_per_GPa": 2.7, "kinetic_energy_and_motion": "Ge 86%; stretches Hf–Ge"}, {"frequency_cm-1": 258, "symmetry": "A2g", "allowed_in": "neither Raman nor infrared", "gruneisen_parameter": 1.64, "slope_cm-1_per_GPa": 3.0, "kinetic_energy_and_motion": "Ge 50%, Hf 50%; stretches Hf–Ge"}], "bulk_modulus_GPa": 140, "percent_change_of_axes_for_1_percent_of_volume": {"a": 0.31, "c": 0.38}}, "structure": {"cell": {"a": 7.96, "c": 5.53}, "sites": [["Hf", "4d", "1/3", "2/3", 0], ["Hf", "6g", 0.2525, 0, 0.25], ["Ge", "6g", 0.6109, 0, 0.25]], "relaxed_in": "r²SCAN", "starting_structure": "a calculated one from the Materials Project"}, "ground_state": {"method": "r²SCAN", "program": "dft", "energy_above_hull_meV_per_atom": 8, "magnetic_order": "none"}, "notes_on_the_results": {"notes": ["If it's really a metal, free electrons largely hide the infrared lines.", "A separate calculation of its harmonic spectrum, by frozen waves, found no imaginary mode at its own wavevectors."]}, "run_times": {"this_property": ["r²SCAN relaxation in a fixed cell, 5 runs (16 atoms, 441 k-points): from 18 s (1 step) to 39 s (4 steps) on 16 vCPUs (AMD EPYC), summing to 2.6 min.", "r²SCAN DFPT Γ-point phonons with their ground state, 3 runs (16 atoms, 441 k-points): 67 to 96 min each on 16 vCPUs (AMD EPYC), summing to 3.9 h.", "Together these used 63 vCPU-hours."]}}